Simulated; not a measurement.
{"formula": "Zn2NiIrO6", "space_group": "P2_1/c", "property": "refractive index and optical absorption", "method": {"name": "r²SCAN+U by independent particles, moved to HSE06's gap, without excitons, local fields, phonons or spin–orbit coupling", "program": "dft", "known_error": "We have no test on magnets, and in our tests on 54 other crystals with direct gaps over 1.2 eV, it missed the refractive index measured below the gap by 3% on average."}, "notes": ["Spin–orbit coupling, which is left out, may change the gap and this spectrum.", "The onsets share the error of HSE06's gap. In our tests on 44 magnetic insulators of 3d metals, HSE06 missed the measured gap, mostly an edge of absorption, by 0.7 eV on average, and was usually too wide.", "The remaining notes are on the crystal's structure and ground state.", "The ground state's band edges weren't searched for again with spin–orbit coupling, so its gap with that may be too wide. The ground state's two gaps alone don't show whether spin–orbit coupling has inverted the bands.", "With spin–orbit coupling a gap in r²SCAN+U is usually too narrow, unless the bands are inverted, so it needn't be nearer the real one than the gap without.", "The magnetic orders were compared without spin–orbit coupling, which is strong on Ir, and can change which is lowest.", "r²SCAN+U can choose the wrong magnetic order, or give one to a crystal that really has none."], "caution": "Some of these results are doubtful; see the notes after them.", "structure": {"cell": {"a": 5.161, "b": 5.151, "c": 9.124, "beta": 123.65}, "sites": [["Zn", "4e", 0.2296, 0.0335, 0.7422], ["Ni", "2a", 0, 0, 0], ["Ir", "2d", 0.5, 0, 0.5], ["O", "4e", 0.1426, 0.0894, 0.2603], ["O", "4e", 0.2351, 0.6685, 0.0574], ["O", "4e", 0.418, 0.1839, 0.076]], "relaxed_in": "r²SCAN+U (U = 2.4 eV on Ni)", "starting_structure": "a calculated one from the Materials Project"}, "values": {"refractive_index_at_long_wavelengths": 3.27, "electronic_permittivity": 10.7, "refractive_index_at_589_nm": 3.55, "refractive_index_at_589_nm_by_polarisation": {"at 12° from a": 3.49, "at 46° from c": 3.08, "along b": 4.07}, "birefringence_at_long_wavelengths": 0.597, "birefringence_at_589_nm": 0.99, "abbe_number": null, "onset_of_direct_absorption_at_1_per_μm_eV": 1.43, "onset_above_band_gap_eV": 0.05, "onset_of_direct_absorption_at_10_per_μm_eV": 1.48, "direct_absorption_at_589_nm_per_μm": 56, "efficiency_of_an_ideal_solar_cell_0.5_μm_thick_by_direct_absorption_percent": 31.6}, "ground_state": {"method": "r²SCAN+U", "program": "dft", "energy_above_hull_meV_per_atom": 74, "magnetic_order": "antiferromagnetic"}, "notes_on_the_results": {"notes": ["Every transition is moved up by 1.03 eV, which makes the least direct gap 1.43 eV, as in HSE06. The band gap in HSE06 is 1.39 eV, and without phonons nothing is absorbed between the two.", "The transition across r²SCAN+U's least direct gap is forbidden or nearly so: its Kane energy 2|p|²/m is under 0.01 eV. No transition at that point up to 3.0 eV higher has a mean Kane energy of 1 eV. But absorption is strong just above that gap, so the transition across the least direct gap doesn't describe the edge.", "The polarisations' onsets lie close together: their spread, from where one reaches 1 per μm to where all do, is 0.01 eV.", "Up to 8 eV, the mean ε₂, smoothed by 0.1 eV, has a peak of 16 at 2.1 eV.", "Light of 589 nm lies above the direct gap, so the index there is the real part of a complex one, which we haven't tested and which can change fast with the wavelength. The mean index doesn't rise from 656 nm to 486, where it is 3.79 and 2.80, so it has no Abbe number.", "Sunlight (AM1.5G) offers 33.3 mA/cm² above the band gap of 1.39 eV, of which a film 500 nm thick on a mirror, with no reflection at its front, absorbs 31.4. With only the radiative loss of a perfect absorber with that gap, a film's efficiency would be 31.6%. That is as uncertain as the absorption near the edge.", "The shift exceeds the gap that it corrects, so the strength of the absorption near the edge is uncertain. Where that absorption is strong, the index is uncertain too, even at long wavelengths. In a magnet one shift for all transitions is crude, and those within an ion's own shell, which colour many such crystals, are missing. Its magnetic order, with its orbitals, has less symmetry than the given structure, and so adds to any difference between polarisations. Domains, or warmth, would average that part out. If p, d or f levels of Ir form a band edge, spin–orbit coupling mixes them, which can brighten a weak or forbidden transition, though not one that parity forbids.", "HSE06 can hold up moments and open a false gap in a compound of a 4d or 5d metal that is really a metal, as many ruthenates and molybdates are.", "The remaining notes are on the crystal's structure and ground state.", "The crystal has moments on Ir, which has no U, and in our tests on such compounds the gap in r²SCAN+U was typically a third of HSE06's."]}, "run_times": {"this_property": ["HSE06 single point with band energies (40 atoms, 16 k-points, bands at 5 k-points, spin-polarised): 2.4 min on 16 vCPUs (AMD EPYC).", "r²SCAN+U single point with independent-particle optics (40 atoms, 240 k-points, 120-point k-mesh for the optics, 328 bands, k·p interpolation between the k-points, spin-polarised): 6.2 min on 16 vCPUs (AMD EPYC).", "r²SCAN+U single point with independent-particle optics (40 atoms, 240 k-points, 1 k-point for the optics, 85 empty bands, spin-polarised): 10 min on 16 vCPUs (AMD EPYC).", "Together these used 5.0 vCPU-hours."]}}